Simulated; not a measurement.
{"formula": "Rh2NiSb", "space_group": "Pmmn", "property": "Mössbauer parameters", "of": {"nucleus": "121Sb"}, "method": {"name": "r²SCAN", "program": "dft", "known_error": "In our tests its isomer shifts missed 16 measured ones by 0.5 mm/s on average, and its quadrupole couplings missed 83 measured ones of various elements, three of them Sb's, by 10% in the median."}, "notes": ["The parameters are for atoms at rest. Velocities are for the γ ray of 37.13 keV. The coupling is eQVzz, for the ground level's tabulated quadrupole moment Q of −543 mb (Stone, IAEA, INDC(NDS)-0833, 2021).", "The hyperfine field rests on the calculated magnetic order, leaves out its orbital and dipolar parts, and isn't given as a value. At Sb in Pd₂MnSb it was 15% too large (Phys. Rev. C 13, OSTI 7362589).", "The isomer shift is against InSb, from the density at the nucleus by a straight line that is fitted to the measured shifts of 16 sites. In our tests that line put InSb itself at +0.47 mm/s, and not at zero. How well it ranks similar crystals hasn't been tested.", "Spin–orbit coupling is left out, which can move the gradients at and beside Sb. In our tests it moved some heavy elements' by next to nothing, and Bi's in Bi₂Se₃ by over half.", "The gradients are those of the magnetic state, whose order, uneven filling of the orbitals or slight distortion can give a site a gradient or an asymmetry that the structure's symmetry forbids.", "The remaining notes are on the crystal's structure and ground state.", "r²SCAN can give a metal moments that are too large, or that the real one lacks, and can choose the wrong order."], "caution": "The crystal's structure or ground state is in some doubt; see the notes after the results.", "structure": {"origin_choice": 2, "cell": {"a": 4.425, "b": 5.716, "c": 4.565}, "sites": [["Rh", "4e", 0.25, 0.5035, 0.2049], ["Ni", "2a", 0.25, 0.25, 0.7138], ["Sb", "2b", 0.25, 0.75, 0.7035]], "relaxed_in": "r²SCAN", "starting_structure": "a calculated one from the Alexandria database"}, "values": {"sites": {"Sb": {"isomer_shift_mm_per_s": 3.38, "quadrupole_coupling_mm_per_s": -1.38, "Vzz_1e21_V_per_m2": 3.14, "asymmetry": 0.39, "Vzz_axis": "along b (towards a neighbouring Ni)", "contact_hyperfine_field_T": null}}}, "ground_state": {"method": "r²SCAN", "program": "dft", "energy_above_hull_meV_per_atom": 53, "magnetic_order": "ferromagnetic", "kind_of_order_is_decided_in_this_method": false}, "notes_on_the_results": {"notes": ["At Sb the calculation gives a contact hyperfine field of −2.5 T, counted as positive along the crystal's net spin moment.", "By Löwdin's projections, Sb's valence shell holds 1.47 s and 3.36 p electrons, of which the p orbital along the axis of Vzz holds 1.11 electrons, and the two across it 1.13 each on average. These counts move charge from anions to cations, so they compare only between sites with like neighbours, and to about 0.03 electron. In our tests an imbalance of under 0.2 electron followed the gradient poorly. In a few test crystals an s electron was worth about −19 mm/s of shift, and a p electron +1.", "The remaining notes are on the crystal's structure and ground state.", "Another structure of this formula, one from Alexandria in space group I4/mmm, lies 29 meV per atom below the crystal.", "The magnetic order is undecided, since the lowest states are too close to rank with confidence."]}, "run_times": {"this_property": ["r²SCAN single point with electric field gradients, 2 runs (8 atoms, spin-polarised): 51 s (1,600 k-points) and 3.5 min (3,380 k-points) on 16 vCPUs.", "r²SCAN single point (8 atoms, 756 k-points, spin-polarised): 61 s on 16 vCPUs (Intel Xeon).", "Together these used 86 vCPU-minutes."]}}